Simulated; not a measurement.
{"formula": "Sr3CaAl8", "space_group": "P3m1", "property": "electric field gradients and quadrupole couplings", "method": {"name": "r²SCAN", "program": "dft", "known_error": "In our tests on 74 crystals, 83 quadrupole couplings of various elements lay typically 10% from the measured ones, and within 25% four times in five, though small ones can be far off."}, "notes": ["The gradients are for atoms at rest. Vzz is the tensor's principal value of largest size. A coupling is the size of eQVzz/h, for the isotope's tabulated quadrupole moment Q (Stone, IAEA, INDC(NDS)-0833, 2021). A site's number counts its element's sites in the structure's order."], "caution": "Some of these results are doubtful; see the notes after them.", "structure": {"cell": {"a": 5.803, "c": 9.507}, "sites": [["Sr", "1a", 0, 0, 0], ["Sr", "1a", 0, 0, 0.3673], ["Sr", "1b", "1/3", "2/3", 0.5025], ["Ca", "1b", "1/3", "2/3", 0.8667], ["Al", "1c", "2/3", "1/3", 0.4391], ["Al", "1c", "2/3", "1/3", 0.9346], ["Al", "3d", 0.4981, 0.5019, 0.1809], ["Al", "3d", 0.8341, 0.1659, 0.6881]], "relaxed_in": "r²SCAN", "starting_structure": "a calculated one from the Alexandria database"}, "values": {"sites": {"Sr1": {"Vzz_1e21_V_per_m2": 1.1, "asymmetry": 0.0, "isotope": "87Sr", "quadrupole_coupling_size_MHz": 8.13, "highest_NQR_line_MHz": 1.36}, "Sr2": {"Vzz_1e21_V_per_m2": 0.3, "asymmetry": 0.0, "isotope": "87Sr", "quadrupole_coupling_size_MHz": 2.24, "highest_NQR_line_MHz": 0.373}, "Sr3": {"Vzz_1e21_V_per_m2": 0.32, "asymmetry": 0.0, "isotope": "87Sr", "quadrupole_coupling_size_MHz": 2.34, "highest_NQR_line_MHz": 0.39}, "Ca": {"Vzz_1e21_V_per_m2": 0.1, "asymmetry": 0.0, "isotope": "43Ca", "quadrupole_coupling_size_MHz": 0.1, "highest_NQR_line_MHz": 0.021}, "Al1": {"Vzz_1e21_V_per_m2": 1.64, "asymmetry": 0.0, "Vzz_axis": "along c", "isotope": "27Al", "quadrupole_coupling_size_MHz": 5.8, "highest_NQR_line_MHz": 1.74}, "Al2": {"Vzz_1e21_V_per_m2": 1.15, "asymmetry": 0.0, "Vzz_axis": "along c", "isotope": "27Al", "quadrupole_coupling_size_MHz": 4.06, "highest_NQR_line_MHz": 1.22}, "Al3": {"Vzz_1e21_V_per_m2": -0.98, "asymmetry": 0.88, "Vzz_axis": "at right angles to c", "isotope": "27Al", "quadrupole_coupling_size_MHz": 3.46, "highest_NQR_line_MHz": 0.934}, "Al4": {"Vzz_1e21_V_per_m2": 0.8, "asymmetry": 0.5, "Vzz_axis": "at 31° to its shortest bond (to Al)", "isotope": "27Al", "quadrupole_coupling_size_MHz": 2.83, "highest_NQR_line_MHz": 0.813}}}, "ground_state": {"method": "r²SCAN", "program": "dft", "energy_above_hull_meV_per_atom": 38, "magnetic_order": "none"}, "notes_on_the_results": {"notes": ["At Al2, a coarser mesh of k-points changes the gradient by 5%.", "By Löwdin's projections, Al1's p orbital along the axis of Vzz holds 0.60 electrons, and the two across it 0.76 each on average; Al2's p orbital along the axis of Vzz holds 0.63 electrons, and the two across it 0.78 each on average; Al3's p orbital along the axis of Vzz holds 0.78 electrons, and the two across it 0.69 each on average. These counts move charge from anions to cations, so they compare only between sites with like neighbours, and to about 0.03 electron. In our tests an imbalance of under 0.2 electron followed the gradient poorly.", "At Sr1, Sr2, Sr3 and Ca, a coarser mesh of k-points may change the gradient by up to a quarter, or by 0.04 × 10²¹ V/m² where it is small.", "Where the asymmetry is near 1, Vzz's sign and axis say little.", "The remaining notes are on the crystal's structure and ground state.", "Another structure of this formula, one from the Materials Project in space group R3m, lies 19 meV per atom below the crystal."]}, "run_times": {"this_property": ["r²SCAN single point with electric field gradients, 2 runs (12 atoms): 7 s (450 k-points) and 15 s (847 k-points) on 16 vCPUs.", "r²SCAN single point (12 atoms, 450 k-points): 11 s on 16 vCPUs (AMD EPYC).", "Together these used 8.8 vCPU-minutes."]}}